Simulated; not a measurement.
{"material": "rock-salt MgO with 1 Sr for Mg in 16 formula units, stress-free", "wanted": "its permittivity, soft modes and gap, as a capacitor's dielectric", "series": ["rock-salt MgO with 1 M for Mg in 16 formula units, stress-free: M changes", "rock-salt MgO with n times 1 Sr for Mg, with its cations in a quasi-random order, stress-free: the share changes", "rock-salt MO with 1 Sr for M in 16 formula units, stress-free: M changes"], "method": "Plane-wave PAW DFT in VASP 6.6.1 (a patched build, r10), at 0 K and without spin, in a neutral periodic cell, Mg₁₅SrO₁₆. It has a cutoff of 600 eV, mostly the GW potentials, a correction for Pulay stress, and 16 k-points, moved a quarter of a step off Γ. The learned potential PET-MAD searched for distortions from 34 shaken starts, and PBEsol relaxed its lowest minimum. Each functional relaxed the atoms and the lattice itself, and went on downhill wherever a vibration at Γ was unstable, alone or with a strain, whose stiffness was taken from the learned potential. So only distortions with this cell's period were tried. Force constants are by central differences: along all 93 directions in PBEsol, and along the soft and polar ones (6 in r²SCAN+rVV10 and 6 in the LDA) in the others, with PBEsol's between the rest. Optical permittivities and Born charges are by perturbation theory, which VASP doesn't have for meta-GGAs. So each permittivity that is labelled r²SCAN+rVV10 has that functional's structure and forces, but PBEsol's optical part and Born charges on that structure. For fields of 1 MV/cm, the atoms are relaxed at fixed strain under the field's forces on their zero-field Born charges, with the symmetry that the field leaves. Gaps are on a finer mesh through Γ. A hybrid's is for the r²SCAN+rVV10 structure, as PBEsol's gap there plus the hybrid's change from it on a coarse mesh. The dielectric-dependent hybrid is PBE0 with its share of exact exchange set to 1 over PBEsol's mean optical permittivity there.", "definitions": "Permittivities are relative and at fixed strain, for one domain with classical ions at 0 K, and have no part from moving walls, hopping defects or carriers. a, b and c are the conventional axes of the ideal rock-salt structure, as this cell deforms them. Where it shears them, values along a, b and c are along the three perpendicular directions that lie nearest to them. A mean is a third of the trace. A numerical range is for every force constant being 0.1 eV/Å² stiffer or softer, and a permittivity is given as over a value where a direction that carries a dipole is too flat to resolve. The permittivity between two fields is the change in electric displacement over the change in field, each applied to the relaxed cell. An axis's soft mode is the lowest transverse vibration that gives at least a tenth of the ions' permittivity along it, or else the one that gives most. Where several give about a tenth, a slight change in the forces can change which that is. A negative frequency is an imaginary one. A polar distortion is one that allows a polarisation which the ions on their ideal sites wouldn't, and may be only a dopant's off-centring. Shifts are from the nearest ideal sites, less the anions' mean shift. Their polarisation has no part from the electrons, and includes that of the atoms that move around a dopant or vacancy, which isn't ferroelectricity. Space groups hold within 0.012 Å, and coordinations are Hoppe's effective ones. A cell's framework is the bonds of the cations on Mg's sites, up to 1.3 times each one's mean length. The cell counts as its phase while it keeps most of the ideal framework's bonds, gains few others, and keeps roughly its shape, so it may be tilted, distorted, or rebuilt around a dopant.", "known_errors": ["Against measurements, where the first method is judged by marks that were set beforehand. In these checks alone, a cell with any polar distortion counts as having a 1/ε of 0, since none of the measured crystals is ferroelectric.", "1/ε of rock-salt oxides at room temperature, in r²SCAN+rVV10, PBEsol and the LDA: 4 values are off by a mean 20%, 32% and 29%, or with signs −18%, −32% and −27% (mark 20%). That passes.", "1/ε between undoped oxides or their axes, in r²SCAN+rVV10, PBEsol and the LDA: 20 changes are off by 23%, 24% and 26% of their mean size (mark 50%); the sign is right in 20, 20 and 20 of 20 (mark 80%). That passes. Scored again afterwards, with each polar cell's own permittivity: 20 changes are off by 24%, 26% and 26% of their mean size; the sign is right in 20, 19 and 20 of 20.", "1/ε with doping or alloying, in rutile, perovskites and MgO, where Al in rutile has only a sign, in r²SCAN+rVV10, PBEsol and the LDA: 7 changes are off by 132%, 122% and 136% of their mean size (mark 50%); the sign is right in 8, 5 and 7 of 10 (mark 80%). That misses. Scored again afterwards, with each polar cell's own permittivity: 7 changes are off by 62%, 72% and 63% of their mean size; the sign is right in 8, 6 and 7 of 10.", "The permittivity in a field has no check against measurements for such oxides.", "Undoped oxides' soft modes at room temperature, in r²SCAN+rVV10, PBEsol and the LDA: 11 values are off by a mean 17%, 27% and 15%, or with signs −14%, −27% and −9% (mark 15%). That misses.", "Undoped oxides' lattice constants at room temperature, in r²SCAN+rVV10, PBEsol and the LDA: 12 values are off by a mean 0.2%, 0.3% and 1.2%, or with signs −0.2%, −0.3% and −1.2% (mark 0.5%). That passes.", "Undoped oxides' optical permittivity, which for the first method is PBEsol's on its structure, in r²SCAN+rVV10, PBEsol and the LDA: 7 values are off by a mean 15%, 16% and 15%, or with signs 15%, 16% and 15% (mark 10%). That misses.", "Undoped oxides' gaps, mostly optical ones, in HSE06, the dielectric-dependent hybrid, r²SCAN+rVV10, PBEsol and the LDA: 18 values are off by a mean 8%, 6%, 29%, 42% and 40%, or with signs −2.6%, 3.0%, −29%, −42% and −40% (mark 10%); 11 changes are off by 38%, 20%, 38%, 48% and 43% of their mean size (mark 50%); the sign is right in 10, 11, 10, 9 and 10 of 11 (mark 80%). That passes.", "Measured films of about Mg₁₃Be₃O₁₆ have a permittivity of 18 (Lee and others), nearly twice MgO's, which this method misses: r²SCAN+rVV10 gives about 9.6, against MgO's 9.5.", "A finer k-mesh moved a soft mode's force constant by up to 0.1 eV/Å² in rutile, anatase and SrTiO₃, which is about 3% of a permittivity of 100, and 30% of one of 1,000. Equivalent axes can differ by as much. Four cases were repeated whole on finer meshes, which moved their gaps by under 1%.", "In the first 63 repeats in Quantum ESPRESSO, with other potentials, PBEsol's 1/ε differed by a median 3%. Soft crystals differed more: KTaO₃'s permittivity was about 330 here and 2,500 there, and BaO's 109 and 75.", "A doped cell is one arrangement, and not an average over them. So the arrangement, and the cell's shape, can decide the sign of a change, and of a trend with the share.", "The learned potential slightly favours polar forms. Of the first 135 cells that were searched again from another seed, two ended lower, by 1 and 4 meV per formula unit. "], "static_permittivity_along_a_b_c": {"r²SCAN+rVV10": [12.2, 12.2, 12.2], "PBEsol": [13.0, 13.0, 13.0], "LDA": [12.1, 12.1, 12.1]}, "mean_static_permittivity": {"r²SCAN+rVV10": 12.2, "PBEsol": 13.0, "LDA": 12.1}, "optical_permittivity_along_a_b_c": {"PBEsol on the r²SCAN+rVV10 structure": [3.29, 3.29, 3.29], "PBEsol": [3.3, 3.3, 3.3], "LDA": [3.24, 3.24, 3.24]}, "along c (the most polarisable axis in PBEsol)": {"static_permittivity's_numerical_range": {"r²SCAN+rVV10": [12.1, 12.4], "PBEsol": [12.8, 13.1], "LDA": [12.0, 12.2]}, "permittivity_between_fields_of_±1_MV_per_cm": {"r²SCAN+rVV10": 12.2, "PBEsol": 13.0, "LDA": 12.1}, "polarisation_gained_in_each_field_uC_per_cm2": {"r²SCAN+rVV10": [0.99, 0.99], "PBEsol": [1.06, 1.06], "LDA": [0.98, 0.98]}, "energy_stored_in_each_field_J_per_cm3": {"r²SCAN+rVV10": [0.5, 0.5], "PBEsol": [0.53, 0.53], "LDA": [0.49, 0.49]}}, "soft_mode_along_a_b_c_per_cm": {"r²SCAN+rVV10": [260, 260, 260], "PBEsol": [249, 249, 249], "LDA": [263, 263, 263]}, "its_share_of_the_ions'_permittivity": {"r²SCAN+rVV10": [0.16, 0.16, 0.16], "PBEsol": [0.17, 0.17, 0.17], "LDA": [0.15, 0.15, 0.15]}, "the_cell's_lowest_and_highest_optical_vibration_per_cm": {"PBEsol": [173, 656]}, "gap_eV": {"r²SCAN+rVV10": 5.27, "PBEsol": 4.24, "LDA": 4.59, "HSE06": 6.17, "dielectric-dependent hybrid": 7.46}, "dielectric-dependent_hybrid's_share_of_exact_exchange": 0.304, "space_group": {"r²SCAN+rVV10": "Im-3m", "PBEsol": "Im-3m", "LDA": "Im-3m"}, "a_b_c_A": {"r²SCAN+rVV10": [4.27, 4.27, 4.27], "PBEsol": [4.29, 4.29, 4.29], "LDA": [4.241, 4.241, 4.241]}, "angles_deg": {"r²SCAN+rVV10": [90.0, 90.0, 90.0], "PBEsol": [90.0, 90.0, 90.0], "LDA": [90.0, 90.0, 90.0]}, "volume_per_formula_unit_A3": {"r²SCAN+rVV10": 19.46, "PBEsol": 19.73, "LDA": 19.07}, "mean_polar_shift_of_Mg_along_a_b_c_A": {"r²SCAN+rVV10": [0.0, 0.0, 0.0], "PBEsol": [0.0, 0.0, 0.0], "LDA": [0.0, 0.0, 0.0]}, "what_explains_them_in_r²SCAN+rVV10": {"by_element": {"Mg": {"mean_bond_A": 2.118, "shortest_bond_A": 1.966, "coordination": 5.9, "largest_shift_A": 0.06, "mean_PBEsol_born_charge_along_a_b_c_e": [1.99, 1.99, 1.99]}, "Sr": {"mean_bond_A": 2.304, "shortest_bond_A": 2.304, "coordination": 6.0, "largest_shift_A": 0.0, "mean_PBEsol_born_charge_along_a_b_c_e": [2.42, 2.42, 2.42]}, "O": {"largest_shift_A": 0.17, "mean_PBEsol_born_charge_along_a_b_c_e": [-2.02, -2.02, -2.02]}}, "framework's_bonds": {"ideal": 96, "lost": 0, "new": 0}, "valence_edge": {"over_the_mean_potential_at_the_oxygen_cores_eV": 121.31, "elements'_shares": {"O": 0.96}}, "conduction_edge": {"over_the_mean_potential_at_the_oxygen_cores_eV": 126.58, "elements'_shares": {"Mg": 0.48, "O": 0.48}}}, "changes": {"from": "rock-salt MgO, stress-free", "1000 over the mean static permittivity": {"r²SCAN+rVV10": -23.9, "PBEsol": -22.1, "LDA": -23.6, "methods_agree_on_the_sign": "yes"}, "the permittivity between fields of ±1 MV/cm along the most polarisable axis": {"r²SCAN+rVV10": 2.73, "PBEsol": 2.9, "LDA": 2.7, "methods_agree_on_the_sign": "yes"}, "the gap, in eV": {"r²SCAN+rVV10": -0.48, "PBEsol": -0.41, "LDA": -0.45, "HSE06": -0.49, "dielectric-dependent hybrid": -0.65, "methods_agree_on_the_sign": "yes"}}, "r²SCAN+rVV10_structure": {"cell_A": [[4.27, 4.27, 4.27], [4.27, 4.27, -4.27], [-4.27, 4.27, -4.27]], "fractional_positions": {"Mg": "0.2500 0.9952 0.7452; 0.9952 0.2500 0.2548; 0.9952 0.9952 0.0000; 0.9952 0.7596 0.7452; 0.9952 0.5048 0.4904; 0.5048 0.2500 0.7452; 0.2500 0.5048 0.2548; 0.2500 0.7500 0.5000; 0.5048 0.9952 0.5096; 0.7596 0.9952 0.2548; 0.7500 0.2500 0.5000; 0.7404 0.5048 0.7452; 0.5048 0.7404 0.2548; 0.5048 0.5048 0.0000; 0.7500 0.7500 0.0000", "Sr": "0.2500 0.2500 0.0000", "O": "0.0000 0.0000 0.5000; 0.9802 0.2500 0.7302; 0.9802 0.5198 0.0000; 0.5198 0.9802 0.0000; 0.2500 0.9802 0.2698; 0.5000 0.5000 0.5000; 0.0000 0.7500 0.2500; 0.2500 0.5198 0.7302; 0.2500 0.2500 0.5000; 0.5198 0.2500 0.2698; 0.7500 0.0000 0.7500; 0.5000 0.7500 0.7500; 0.2500 0.7500 0.0000; 0.7500 0.5000 0.2500; 0.7500 0.2500 0.0000; 0.7500 0.7500 0.5000"}}, "run_times": ["a search with the learned potential PET-MAD, 3 runs (16 to 32 atoms): 26 to 70 s each on 16 vCPUs (AMD EPYC).", "PBEsol relaxation in VASP, 2 runs (32 atoms): 74 to 80 s each on 32 vCPUs (AMD EPYC, Intel Xeon).", "PBEsol forces on displaced atoms in VASP (32 atoms): 465 s on 32 vCPUs (AMD EPYC).", "r²SCAN+rVV10 relaxation in VASP (32 atoms): 589 s on 32 vCPUs (AMD EPYC).", "PBEsol permittivity and Born charges by perturbation theory in VASP, 2 runs (32 atoms): 395 to 1,233 s each on 32 vCPUs (AMD EPYC).", "r²SCAN+rVV10 forces on displaced atoms in VASP, 2 runs (32 atoms): 299 to 397 s each on 32 vCPUs (AMD EPYC, Intel Xeon).", "r²SCAN+rVV10 relaxation under constant forces in VASP (32 atoms): 433 s on 32 vCPUs (Intel Xeon).", "r²SCAN+rVV10 levels on a fine mesh in VASP (32 atoms): 151 s on 32 vCPUs (AMD EPYC).", "PBEsol relaxation under constant forces in VASP (32 atoms): 108 s on 32 vCPUs (AMD EPYC).", "PBEsol levels on a fine mesh in VASP, 2 runs (32 atoms): 93 to 122 s each on 32 vCPUs (AMD EPYC, Intel Xeon).", "LDA relaxation in VASP (32 atoms): 108 s on 32 vCPUs (AMD EPYC).", "LDA forces on displaced atoms in VASP (32 atoms): 119 s on 32 vCPUs (Intel Xeon).", "LDA permittivity and Born charges by perturbation theory in VASP (32 atoms): 1,448 s on 32 vCPUs (AMD EPYC).", "LDA relaxation under constant forces in VASP (32 atoms): 84 s on 32 vCPUs (AMD EPYC).", "LDA levels on a fine mesh in VASP (32 atoms): 124 s on 32 vCPUs (AMD EPYC).", "HSE06 single point in VASP, 3 runs (16 to 32 atoms): 140 to 660 s each on 32 vCPUs (AMD EPYC).", "dielectric-dependent hybrid single point in VASP (32 atoms): 607 s on 32 vCPUs (Intel Xeon).", "PBEsol relaxation in VASP, 4 runs (16 atoms): 27 to 211 s each on 16 vCPUs (AMD EPYC, Intel Xeon).", "PBEsol forces on displaced atoms in VASP, 2 runs (16 atoms): 86 to 356 s each on 16 vCPUs (AMD EPYC).", "r²SCAN+rVV10 relaxation in VASP, 2 runs (16 atoms): 439 to 925 s each on 16 vCPUs (AMD EPYC).", "PBEsol permittivity and Born charges by perturbation theory in VASP, 2 runs (16 atoms): 111 to 752 s each on 16 vCPUs (AMD EPYC, Intel Xeon).", "r²SCAN+rVV10 forces on displaced atoms in VASP, 2 runs (16 atoms): 383 to 888 s each on 16 vCPUs (AMD EPYC).", "LDA relaxation in VASP, 2 runs (16 atoms): 36 to 299 s each on 16 vCPUs (AMD EPYC, Intel Xeon).", "LDA forces on displaced atoms in VASP, 2 runs (16 atoms): 42 to 158 s each on 16 vCPUs (AMD EPYC, Intel Xeon).", "PBEsol levels on a fine mesh in VASP, 2 runs (16 atoms): 38 to 141 s each on 16 vCPUs (Intel Xeon)."]}